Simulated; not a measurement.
{"property": "core-level binding energies and their shifts (XPS)", "surface": "α-cristobalite SiO₂(101) with 4.9 single silanols per nm²", "species": "Et2S (diethyl sulfide), adsorbed whole. No atom of it is within bonding distance of the surface. It accepts 1 hydrogen bond.", "structure_from": "r²SCAN+rVV10 in our DFT code relaxed it, after a search with a learned potential. It's the lowest structure found in which the adsorbate stays whole, and its reactions, which may lead lower, weren't searched for. In that functional it lies at -0.75 eV from the clean slab and the free adsorbate.", "slab": "The slab was cut from the bulk crystal, with two sheets of tetrahedra. Its lowest layers are held at the bulk's places, and their cut bonds are capped with H. Its top was annealed with the learned potential PET-MAD-S 1.6, and r²SCAN+rVV10 then chose among several forms. Here its cell has 64 O, 32 Si, 26 H, 4 C and S in all, on 1.63 nm², which makes 0.61 of the added species per nm².", "definition": "A binding energy is the energy that takes one electron out of that atom's core shell, with the other electrons relaxed and the nuclei held, as in the main line of an X-ray photoelectron spectrum (XPS). It counts from the clean face's vacuum level, with the substrate's own lines held where they are on the clean face, as spectra are aligned in practice. A measured spectrum counts from the sample's Fermi level, and so lies several eV lower, so it's the distances between the lines here, the substrate's included, that compare with one. A shift is this line less the other, so that a positive one is a higher binding energy. Its initial-state part is the change in the depth of the shell's Kohn–Sham level without a hole, and its final-state part is the rest, which is negative where the hole is better screened. Satellites, multiplets and vibrations are left out.", "method": "Plane-wave PAW DFT in VASP 6.6.1, in r²SCAN, HSE06 and PBEsol, all on that one structure, with a cutoff of 450 eV, real-space projectors, Gaussian smearing of 0.05 eV, the Γ point, and the Coulomb kernel cut off across the vacuum. The PAW files are O, Si_GW, H, C and S_GW. Each energy is the difference of two self-consistent total energies, with and without the hole (ΔSCF). The hole is spherical and has no spin, and the rest of the core is frozen. The runs have no spin. The electron leaves the slab. Our own classical correction turns the thin slab, with a hole in every cell, into a thick solid with one hole. It treats the hole as a charge in a layered dielectric (after Komsa and Pasquarello, Phys. Rev. Lett. 110, 095505, 2013), whose permittivity is the slab's own answer to a field in r²SCAN. With a hole the bands' fillings are held, with few or no empty bands, so VASP's warnings of too few bands and of their order are expected. The energy is minimised until a step gains under 3 meV, or for at most 16 steps (twice, if those still gain over 30), in PBEsol from the ground state's orbitals, and then in each other functional from the last one's. That aims at the state which grows out of the ground state, though where the hole pulls an empty level down, electrons can drift into it. Charges are Bader's, from critic2, and count the hole's own. They're only a rough guide to a shift, since a hole makes its atom's basin swell, and the border between two atoms of one element moves easily. So a species' gain of Bader electrons overstates what the hole draws from the slab, most of all where its atom is bonded to the surface. A bond here is a distance within about 0.4 Å of the sum of two covalent radii.", "scale": "The calculation gives only differences, so each functional is made to match one measured line of each element, which no shift depends on: S 2p3/2 at 170.2 eV in H2S gas (as given by Jolly, 1980); C 1s at 290.84 eV in CH4 gas (as given by Wang and Chong, 2025); O 1s at 539.9 eV in H2O gas (as given by Ozaki et al., 2016); Si 2p3/2 at 107.1 eV in SiH4 gas (our estimate from the 107.3 eV that Ozaki et al., 2016 give for Si 2p, which we take for the doublet's centre).", "known_errors": "Our lab check was on OH, water and small molecules on oxides, half of them on TiO₂. r²SCAN missed 14 measured shifts between two lines of one element in one sample by 0.30 eV on average, or 11% of their mean size (HSE06 by 0.31 eV and PBEsol by 0.29 eV), and by 1.1 at most, and had the right sign in 14 of the 14 of 0.2 eV or more. It missed 4 distances between lines of unlike elements by 0.34 eV on average, or 0.16% (HSE06 by 0.26 eV and PBEsol by 0.53 eV), and by 0.5 at most. That met our own marks. It had no case like this one, with such a species on this sort of substrate, so these values' errors may be larger. On the molecules by which we chose the PAW files, r²SCAN's shifts differed on average from those of all-electron PySCF, whose whole core relaxes, by 0.29 eV for S (6%; 6 molecules; 0.05 eV in the final-state part alone), 0.05 eV for C (1%; 10 molecules; 0.03 eV in the final-state part alone), 0.03 eV for O (2%; 8 molecules; 0.05 eV in the final-state part alone) and 0.18 eV for Si (7%; 6 molecules; 0.11 eV in the final-state part alone). In tests on a few insulators and semiconductors, a line moved by 0.03 eV on average and 0.16 at most with the holes twice as far apart, at the same coverage (21 holes, in PBEsol); by 0.03 eV on average and 0.10 at most with a thicker slab (9 holes, in PBEsol); by 0.01 eV on average and 0.08 at most with a finer k-mesh (15 holes, in PBEsol); by 0.03 eV on average and 0.13 at most with a cutoff of 600 eV and exact projectors (9 holes, in r²SCAN). Between our thin slabs of one compound, the distance of the substrate's own lines from each other varies by up to about 0.4 eV (0.7 in SrTiO₃). No shift of a surface species from a free molecule was checked against measurements, and such a one also has the error of the face's vacuum level. The lines are for this coverage, and include the field of the species in the other cells. In three PBEsol tests outside metals, a quarter of the coverage moved a line by 0.14 to 0.37 eV, or 14 to 27% of the species' change to the vacuum level. A line also depends on its structure: bonds 0.02 Å shorter moved one molecule's Hf 4f by 0.22 eV.", "substrate": {"about": "Its own lines are of a hole on one atom near the clean slab's middle, which is only 4 Å under its outermost atoms, moved by their initial-state shifts to the mean of that element's atoms there.", "binding_energy_eV": {"Si 2p3/2": {"r²SCAN": 108.64, "HSE06": 108.69, "PBEsol": 108.4}, "O 1s": {"r²SCAN": 537.97, "HSE06": 537.95, "PBEsol": 537.94}}, "electronic_permittivity_in_the_slab's_middle_in_r²SCAN": 2.2, "change_of_the_vacuum_level_from_the_clean_face's_in_r²SCAN_eV": -0.09}, "lines": [{"line": "S 2p3/2", "atom": "S1", "which_is": "S in Et2S (which has no bond to the surface), bonded to 2 C", "atoms_like_it_with_itself": 1, "bond_lengths_ang": {"C": [1.82, 1.82]}, "hydrogen_bonds": ["accepted from O, 2.11 Å from the H"], "height_over_the_clean_face's_outermost_heavy_atom_ang": 2.1, "binding_energy_eV": {"r²SCAN": 168.52, "HSE06": 168.55, "PBEsol": 168.58}, "shifts": [{"from": "free Et2S's S bonded to 2 C", "eV": {"r²SCAN": 0.07, "HSE06": 0.06, "PBEsol": 0.04}, "initial-state_part_in_r²SCAN_eV": 0.84, "final-state_part_in_r²SCAN_eV": -0.77}], "in_r²SCAN": {"bader_charge_without_and_with_the_hole_e": [-0.07, -0.03], "species'_gain_of_bader_electrons_with_the_hole": 0.1, "correction_for_the_hole's_images_already_included_eV": 2.24}}, {"line": "C 1s", "atom": "C2", "which_is": "C in Et2S (which has no bond to the surface), bonded to 2 H, C and S", "atoms_like_it_with_itself": 2, "bond_lengths_ang": {"H": [1.09, 1.09], "C": [1.52], "S": [1.82]}, "height_over_the_clean_face's_outermost_heavy_atom_ang": 1.6, "binding_energy_eV": {"r²SCAN": 290.75, "HSE06": 290.77, "PBEsol": 290.75}, "shifts": [{"from": "free Et2S's C bonded to 2 H, C and S", "eV": {"r²SCAN": -0.33, "HSE06": -0.33, "PBEsol": -0.38}, "initial-state_part_in_r²SCAN_eV": 0.4, "final-state_part_in_r²SCAN_eV": -0.73}], "in_r²SCAN": {"bader_charge_without_and_with_the_hole_e": [-0.11, -1.1], "species'_gain_of_bader_electrons_with_the_hole": 0.06, "range_of_the_like_atoms'_initial-state_shifts_from_this_one_eV": [0.0, 0.06], "correction_for_the_hole's_images_already_included_eV": 2.23}}, {"line": "C 1s", "atom": "C3", "which_is": "C in Et2S (which has no bond to the surface), bonded to 3 H and C", "atoms_like_it_with_itself": 2, "bond_lengths_ang": {"H": [1.09, 1.09, 1.09], "C": [1.52]}, "height_over_the_clean_face's_outermost_heavy_atom_ang": 2.0, "binding_energy_eV": {"r²SCAN": 290.24, "HSE06": 290.24, "PBEsol": 290.21}, "shifts": [{"from": "free Et2S's C bonded to 3 H and C", "eV": {"r²SCAN": -0.44, "HSE06": -0.45, "PBEsol": -0.48}, "initial-state_part_in_r²SCAN_eV": 0.2, "final-state_part_in_r²SCAN_eV": -0.64}], "in_r²SCAN": {"bader_charge_without_and_with_the_hole_e": [0.05, -1.1], "species'_gain_of_bader_electrons_with_the_hole": 0.06, "correction_for_the_hole's_images_already_included_eV": 2.26}}], "agreement_of_the_functionals": {"shifts_whose_sign_they_agree_on": 2, "shifts_whose_sign_they_disagree_on": 0, "other_shifts_within_0.1_eV_of_zero_in_one_or_more": 1, "their_mean_span": "0.04 eV, or 14% of the shifts' mean size"}, "structure": {"about": "In Å, with z along the outward normal. The atoms with lines are numbered, and the rest of the species and the slab's nearest atoms follow.", "cell_ang": [[12.857, 0.0, 0.0], [-2.052, 12.692, 0.0], [0.0, 0.0, 22.0]], "atoms": ["S1 0.00 0.00 0.00", "C2 1.25 -1.18 -0.59", "C3 1.03 -2.61 -0.14", "C -2.67 0.33 -0.37", "C -1.55 -0.64 -0.71", "H -3.62 -0.05 -0.74", "H -2.49 1.31 -0.84", "H -2.74 0.48 0.71", "H -1.75 -1.63 -0.27", "H -1.43 -0.76 -1.79", "H 2.19 -0.79 -0.20", "H 1.31 -1.11 -1.68", "H 0.11 -3.03 -0.56", "H 1.86 -3.23 -0.50", "H 0.99 -2.69 0.94", "H 0.23 1.31 -1.64", "O 0.96 -0.28 -4.02", "O -5.46 -1.20 -2.14", "O -0.20 -2.62 -3.47", "O -1.79 -4.34 -2.13", "O 3.99 -1.47 -2.40", "O -3.90 0.54 -3.47", "O -1.39 0.70 -4.22", "Si 0.85 -1.84 -4.42", "H -5.28 -2.15 -2.11", "O 2.32 -2.46 -4.19", "H -1.46 -5.23 -1.99", "O 0.38 1.83 -2.48", "H 2.98 1.75 -1.84", "O -2.79 -2.77 -3.91", "Si 0.14 1.12 -3.91", "Si -5.17 -0.45 -3.56", "H 4.86 -1.20 -2.10", "Si -1.46 -3.63 -3.56", "Si 3.86 -2.06 -3.91", "O -2.73 2.89 -4.02"]}, "run_times": ["the ground state of a slab in VASP, in PBEsol and then r²SCAN and then HSE06, with its answer to a field (127 atoms): 1,072 s on 16 vCPUs (AMD EPYC).", "a core hole of a slab in VASP, in PBEsol and then r²SCAN and then HSE06, 3 runs (127 atoms): 592 to 677 s each on 16 vCPUs (Intel Xeon)."]}